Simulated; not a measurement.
{"series": "A free film of a compound in the phase cubic (Fm-3m) with (111) faces, 5 layers of cations thick, at -1.5% biaxial strain, bare", "what_changes": "the compound", "about": "These values are gathered from the members' own records, and the series may have further members that aren't given here. A pair of members is compared in the methods that have both. The methods disagree on it if two put it in opposite orders, each by more than any stated margin, and it's otherwise too close to tell if one is within that margin. Signs are counted likewise. A percentage is null where the mean size is within the margin. Agreement between methods doesn't show that they're right.", "quantities": [{"quantity": "the mean surface energy of its two faces, in J/m²", "methods_and_checks": ["Single points, in VASP unless another code is named, on r²SCAN+rVV10 structures that the learned potential PET-MAD searched, at 0 K with static nuclei. One-shot HSE06 is HSE06's energy and levels on r²SCAN+rVV10's orbitals, without self-consistency. r²SCAN+rVV10's bare surface energies, as means over Wulff shapes, against 17 measured on oxides, nearly all by calorimetry on powders: 28% off on average (our mark is 25%), and 7 are too large in size; the changes between them are 79% off (mark 50%), and 37 of 49 go the right way. This missed our marks. The measurements disagree too: monoclinic ZrO2 has 3.45 J/m² by its heat of solution (Radha et al., 2009), and 1.93 by that of adsorbing water (Drazin and Castro, 2015). r²SCAN+rVV10's shifts of the outer atoms, against 18 from diffraction on TiO2, Al2O3, MgO and ZnO: 64% off on average (our mark is 40%), and 12 are too large in size; 16 of 18 have the right sign. This missed our marks. A search with twice the effort, from another seed, found a lower form, by over 0.02 J/m², in 0 of 40 bare films that keep their phase. The largest gain was 0.00 J/m², or 0% of their mean surface energy. The records give the forms so found, but a film with no such start may have missed as much."], "members": [{"member": "HfO2", "note": "It keeps its phase only while its symmetry is held.", "r²SCAN+rVV10": 1.195, "r²SCAN": 0.934, "PBEsol": 0.898, "LDA": 1.16, "one-shot HSE06": 0.827}, {"member": "ZrO2", "note": "It keeps its phase only while its symmetry is held.", "r²SCAN+rVV10": 1.14, "r²SCAN": 0.899, "PBEsol": 0.892, "LDA": 1.144, "one-shot HSE06": 0.828}], "agreement": {"margin": 0.02, "all methods": {"on_each_member's_sign": {"agree": 2, "disagree": 0}, "on_each_pair's_order": {"agree": 0, "disagree": 0, "too_close_to_tell": 1}}, "r²SCAN against r²SCAN+rVV10": {"on_each_member's_sign": {"agree": 2, "disagree": 0}, "on_each_pair's_order": {"agree": 1, "disagree": 0}, "mean_difference": -0.251, "mean_absolute_difference_as_percent_of_the_mean_size": 21.5, "mean_absolute_difference_in_changes_between_members_as_percent_of_their_mean_size": 36.4}, "PBEsol against r²SCAN+rVV10": {"on_each_member's_sign": {"agree": 2, "disagree": 0}, "on_each_pair's_order": {"agree": 0, "disagree": 0, "too_close_to_tell": 1}, "mean_difference": -0.272, "mean_absolute_difference_as_percent_of_the_mean_size": 23.3, "mean_absolute_difference_in_changes_between_members_as_percent_of_their_mean_size": 89.1}, "LDA against r²SCAN+rVV10": {"on_each_member's_sign": {"agree": 2, "disagree": 0}, "on_each_pair's_order": {"agree": 0, "disagree": 0, "too_close_to_tell": 1}, "mean_difference": -0.0155, "mean_absolute_difference_as_percent_of_the_mean_size": 1.7, "mean_absolute_difference_in_changes_between_members_as_percent_of_their_mean_size": 70.9}, "one-shot HSE06 against r²SCAN+rVV10": {"on_each_member's_sign": {"agree": 2, "disagree": 0}, "on_each_pair's_order": {"agree": 0, "disagree": 0, "too_close_to_tell": 1}, "mean_difference": -0.34, "mean_absolute_difference_as_percent_of_the_mean_size": 29.1, "mean_absolute_difference_in_changes_between_members_as_percent_of_their_mean_size": 101.8}}}, {"quantity": "the film's energy over the compound's usual crystal, in meV per cation", "methods_and_checks": ["Single points, in VASP unless another code is named, on r²SCAN+rVV10 structures that the learned potential PET-MAD searched, at 0 K with static nuclei. One-shot HSE06 is HSE06's energy and levels on r²SCAN+rVV10's orbitals, without self-consistency. r²SCAN+rVV10's bare surface energies, as means over Wulff shapes, against 17 measured on oxides, nearly all by calorimetry on powders: 28% off on average (our mark is 25%), and 7 are too large in size; the changes between them are 79% off (mark 50%), and 37 of 49 go the right way. This missed our marks. The measurements disagree too: monoclinic ZrO2 has 3.45 J/m² by its heat of solution (Radha et al., 2009), and 1.93 by that of adsorbing water (Drazin and Castro, 2015). r²SCAN+rVV10's shifts of the outer atoms, against 18 from diffraction on TiO2, Al2O3, MgO and ZnO: 64% off on average (our mark is 40%), and 12 are too large in size; 16 of 18 have the right sign. This missed our marks. A search with twice the effort, from another seed, found a lower form, by over 0.02 J/m², in 0 of 40 bare films that keep their phase. The largest gain was 0.00 J/m², or 0% of their mean surface energy. The records give the forms so found, but a film with no such start may have missed as much."], "members": [{"member": "HfO2", "note": "It keeps its phase only while its symmetry is held.", "r²SCAN+rVV10": 537.2, "r²SCAN": 501.8, "PBEsol": 457.2, "LDA": 475.2, "one-shot HSE06": 474.4}, {"member": "ZrO2", "note": "It keeps its phase only while its symmetry is held.", "r²SCAN+rVV10": 461.6, "r²SCAN": 429.3, "PBEsol": 393.1, "LDA": 400.1, "one-shot HSE06": 409.1}], "agreement": {"margin": 3.0, "all methods": {"on_each_member's_sign": {"agree": 2, "disagree": 0}, "on_each_pair's_order": {"agree": 1, "disagree": 0}}, "r²SCAN against r²SCAN+rVV10": {"on_each_member's_sign": {"agree": 2, "disagree": 0}, "on_each_pair's_order": {"agree": 1, "disagree": 0}, "mean_difference": -33.9, "mean_absolute_difference_as_percent_of_the_mean_size": 6.8, "mean_absolute_difference_in_changes_between_members_as_percent_of_their_mean_size": 4.1}, "PBEsol against r²SCAN+rVV10": {"on_each_member's_sign": {"agree": 2, "disagree": 0}, "on_each_pair's_order": {"agree": 1, "disagree": 0}, "mean_difference": -74.3, "mean_absolute_difference_as_percent_of_the_mean_size": 14.9, "mean_absolute_difference_in_changes_between_members_as_percent_of_their_mean_size": 15.2}, "LDA against r²SCAN+rVV10": {"on_each_member's_sign": {"agree": 2, "disagree": 0}, "on_each_pair's_order": {"agree": 1, "disagree": 0}, "mean_difference": -61.8, "mean_absolute_difference_as_percent_of_the_mean_size": 12.4, "mean_absolute_difference_in_changes_between_members_as_percent_of_their_mean_size": 0.7}, "one-shot HSE06 against r²SCAN+rVV10": {"on_each_member's_sign": {"agree": 2, "disagree": 0}, "on_each_pair's_order": {"agree": 1, "disagree": 0}, "mean_difference": -57.7, "mean_absolute_difference_as_percent_of_the_mean_size": 11.5, "mean_absolute_difference_in_changes_between_members_as_percent_of_their_mean_size": 13.6}}}, {"quantity": "the film's gap, in eV", "methods_and_checks": ["Single points, in VASP unless another code is named, on r²SCAN+rVV10 structures that the learned potential PET-MAD searched, at 0 K with static nuclei. One-shot HSE06 is HSE06's energy and levels on r²SCAN+rVV10's orbitals, without self-consistency. The crystals' ionisation energies in HSE06, one-shot or self-consistent, against 9 from photoemission on oxides and GaN: 7% off on average (our mark is 10%), and 3 are too large in size; the changes between them are 71% off (mark 50%), and 24 of 27 go the right way. This missed our marks. A search with twice the effort, from another seed, found a lower form, by over 0.02 J/m², in 0 of 40 bare films that keep their phase. The largest gain was 0.00 J/m², or 0% of their mean surface energy. The records give the forms so found, but a film with no such start may have missed as much. One-shot gaps are wider than self-consistent ones by 10% in TiO2, 32% in CeO2, and within 5% of them in our other compounds that had both."], "members": [{"member": "HfO2", "note": "It keeps its phase only while its symmetry is held.", "r²SCAN+rVV10": 4.54, "one-shot HSE06": 5.71}, {"member": "ZrO2", "note": "It keeps its phase only while its symmetry is held.", "r²SCAN+rVV10": 4.09, "one-shot HSE06": 5.29}], "agreement": {"margin": 0.05, "one-shot HSE06 against r²SCAN+rVV10": {"on_each_member's_sign": {"agree": 2, "disagree": 0}, "on_each_pair's_order": {"agree": 1, "disagree": 0}, "mean_difference": 1.19, "mean_absolute_difference_as_percent_of_the_mean_size": 27.5, "mean_absolute_difference_in_changes_between_members_as_percent_of_their_mean_size": 6.7}}}, {"quantity": "the crystal's ionisation energy through the film's faces, as their mean, in eV", "methods_and_checks": ["Single points, in VASP unless another code is named, on r²SCAN+rVV10 structures that the learned potential PET-MAD searched, at 0 K with static nuclei. One-shot HSE06 is HSE06's energy and levels on r²SCAN+rVV10's orbitals, without self-consistency. The crystals' ionisation energies in HSE06, one-shot or self-consistent, against 9 from photoemission on oxides and GaN: 7% off on average (our mark is 10%), and 3 are too large in size; the changes between them are 71% off (mark 50%), and 24 of 27 go the right way. This missed our marks. A search with twice the effort, from another seed, found a lower form, by over 0.02 J/m², in 0 of 40 bare films that keep their phase. The largest gain was 0.00 J/m², or 0% of their mean surface energy. The records give the forms so found, but a film with no such start may have missed as much. One-shot gaps are wider than self-consistent ones by 10% in TiO2, 32% in CeO2, and within 5% of them in our other compounds that had both."], "members": [{"member": "HfO2", "note": "It keeps its phase only while its symmetry is held.", "r²SCAN+rVV10": 7.33, "one-shot HSE06": 8.03}, {"member": "ZrO2", "note": "It keeps its phase only while its symmetry is held.", "r²SCAN+rVV10": 7.34, "one-shot HSE06": 8.03}], "agreement": {"margin": 0.05, "one-shot HSE06 against r²SCAN+rVV10": {"on_each_member's_sign": {"agree": 2, "disagree": 0}, "on_each_pair's_order": {"agree": 0, "disagree": 0, "too_close_to_tell": 1}, "mean_difference": 0.695, "mean_absolute_difference_as_percent_of_the_mean_size": 9.5, "mean_absolute_difference_in_changes_between_members_as_percent_of_their_mean_size": null}}}, {"quantity": "the mean surface stress, in N/m", "methods_and_checks": ["Single points, in VASP unless another code is named, on r²SCAN+rVV10 structures that the learned potential PET-MAD searched, at 0 K with static nuclei. One-shot HSE06 is HSE06's energy and levels on r²SCAN+rVV10's orbitals, without self-consistency. It hasn't been checked against measurements. A search with twice the effort, from another seed, found a lower form, by over 0.02 J/m², in 0 of 40 bare films that keep their phase. The largest gain was 0.00 J/m², or 0% of their mean surface energy. The records give the forms so found, but a film with no such start may have missed as much."], "members": [{"member": "HfO2", "note": "It keeps its phase only while its symmetry is held.", "r²SCAN+rVV10": 6.3}, {"member": "ZrO2", "note": "It keeps its phase only while its symmetry is held.", "r²SCAN+rVV10": 5.73}]}]}